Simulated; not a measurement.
{"formula": "Ti12RhGa3", "space_group": "P4/mmm", "property": "magnetic ground state among collinear orders", "method": {"name": "r²SCAN", "program": "dft", "known_error": "On metals with no moment on V to Ni or in an f shell in our tests, it told rightly whether a magnet has a net moment or is an antiferromagnet in 4 of 7, gave moments to 7 of 18 that have no magnetic order, and made weak magnets' moments several times too large. Its competing phases and elements may have used any of our builds. Put on one zero, their energies agreed within 0.13 meV per atom in nine of ten, but about one magnetic run in fifty ended in another state."}, "notes": ["The moments are spins alone, and a site's is that within a sphere whose radius is about 0.4 of its atom's shortest bond.", "A label such as Ti3 counts that element's sites, in the structure's order."], "caution": "Some of these results are doubtful; see the notes after them.", "values": {"magnetic_order": "antiferromagnetic", "kind_of_order_is_decided_in_this_method": true, "net_moment_μB_per_formula_unit": 0.0, "site_moments_μB": {"Ti3": [0.26, -0.26], "Ti4": [0.4, -0.4], "Ti5": [0.56, -0.56]}, "list_of_orders": [{"order": "spins opposed in all of the Ti5–Ti5 pairs at 2.80 Å, all at 4.03 Å and all of the Ti4–Ti4 pairs at 4.12 Å (0.4 μB on only 3/5 of the Ti)", "energy_meV_per_magnetic_atom": -3.3}, {"order": "the ground state's order (spins opposed in none of the Ti4–Ti4 pairs at 2.80 Å, none of the Ti5–Ti5 pairs at 2.80 Å, all of the Ti3–Ti4 pairs at 2.84 Å, all of the Ti5–Ti5 pairs at 4.03 Å and all of the Ti4–Ti4 pairs at 4.12 Å)", "energy_meV_per_magnetic_atom": -3.0}, {"order": "spins opposed in all of the Ti4–Ti4 pairs at 2.80 Å, all of the Ti5–Ti5 pairs at 2.80 Å, all at 4.03 Å and none of the Ti4–Ti4 pairs at 4.12 Å (0.4 μB on only 4/5 of the Ti)", "energy_meV_per_magnetic_atom": -2.5}, {"order": "parallel spins (0.2 μB on only 2/5 of the Ti)", "energy_meV_per_magnetic_atom": 0}]}, "structure": {"cell": {"a": 3.946, "c": 16.547}, "sites": [["Ti", "1a", 0, 0, 0], ["Ti", "1b", 0, 0, 0.5], ["Ti", "2g", 0, 0, 0.2502], ["Ti", "4i", 0, 0.5, 0.1267], ["Ti", "4i", 0, 0.5, 0.3764], ["Rh", "1c", 0.5, 0.5, 0], ["Ga", "1d", 0.5, 0.5, 0.5], ["Ga", "2h", 0.5, 0.5, 0.2498]], "relaxed_in": "r²SCAN", "starting_structure": "a calculated one from the Alexandria database"}, "ground_state": {"method": "r²SCAN", "program": "dft", "energy_above_hull_meV_per_atom": 65}, "notes_on_the_results": {"notes": ["By their coarse meshes of k-points, the list's energies can be several meV off.", "Spins are parallel out to 3.95 Å, and opposed in all of the Ti5–Ti5 pairs at 4.09 Å and in all of the Ti4–Ti5 pairs at 4.13 Å. That leaves out the Ti atoms with smaller moments. The spins form alternating (001) layers, 4.2 Å apart. DFT often gives a metal weak moments that the real one lacks, so this one's may not be real.", "This is the lowest state found from 15 collinear starts. The list's distances and energies, per magnetic atom, are from rougher runs with fewer k-points, on the structure relaxed from parallel spins. With the two compared states relaxed and with the full k-points, this state lies 4.7 meV per magnetic atom below parallel spins. The order that is lowest in the list has no final run to set against this one, so the pattern of the opposed spins is in doubt. The list leaves out further states, from −2.2 up. The atoms that count as magnetic here are 2/3 of the Ti."]}}